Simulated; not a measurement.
{"formula": "BaDyCuTe3", "space_group": "Cmcm", "property": "Bader charges", "method": {"name": "r²SCAN+rVV10, with Bader's analysis of the density", "program": "our DFT code", "known_error": "In our tests on ten compounds of lanthanides with 4f in the core, our DFT code's charge on the lanthanide was 0.03 to 0.08 e higher than VASP's, and no other element's differed by more."}, "notes": ["Sites are numbered by element in the order of the structure's list, and are given only where an element's atoms differ by 0.05 e or more.", "A Bader charge is not an oxidation state: in a salt it's usually smaller, and in an alloy it also counts how the atoms share the space.", "Our own script averages the atoms' charges, and gives any maximum of the density on a bond between two like atoms of a non-metal or metalloid to those atoms.", "The values leave out spin–orbit coupling.", "The remaining notes are on the crystal's structure and ground state.", "Dy is calculated as trivalent, with its 4f electrons held in the core, so their moment and levels are left out. Its PAW file is pslibrary's, regenerated with an added f projector that was set by agreement with VASP.", "r²SCAN+rVV10 puts Cu's and Ag's filled d levels too high, so such a compound's gap is typically 0.6 to 1.1 eV too narrow, and can close.", "With spin–orbit coupling a gap in r²SCAN+rVV10 is usually too narrow, so it needn't be nearer the real one than the gap without.", "The ground state's values with spin–orbit coupling are our DFT code's without it, plus the changes that VASP finds in r²SCAN, since our DFT code can't add it with our PAW files that hold 4f electrons in the core."], "caution": "The crystal's structure or ground state is in some doubt; see the notes after the results.", "structure": {"cell": {"a": 4.401, "b": 14.794, "c": 11.325}, "sites": [["Ba", "4c", 0, 0.2507, 0.25], ["Dy", "4a", 0, 0, 0], ["Cu", "4c", 0, 0.5331, 0.25], ["Te", "4c", 0, 0.9305, 0.25], ["Te", "8f", 0, 0.3628, 0.5609]], "relaxed_in": "r²SCAN+rVV10", "starting_structure": "a calculated one from the Materials Project"}, "values": {"mean_charges_e": {"Ba": 1.41, "Dy": 1.77, "Cu": 0.16, "Te": -1.11}, "charges_of_unlike_sites_e": {"Te1": -1.07, "Te2": -1.13}, "mean_basin_volumes_Å3": {"Ba": 28.0, "Dy": 17.3, "Cu": 16.2, "Te": 40.9}}, "ground_state": {"method": "r²SCAN+rVV10", "program": "our DFT code", "energy_above_hull_meV_per_atom": 0, "magnetic_order_without_4f_moments": "none"}, "notes_on_the_results": {"notes": ["The remaining notes are on the crystal's structure and ground state.", "The ground state's band edges weren't searched for again with spin–orbit coupling, so its gap with that may be too wide."]}, "run_times": {"this_property": ["Our DFT code, r²SCAN+rVV10 single point with Bader charges (12 atoms, 120 k-points): 46 s on 4 vCPUs (AMD EPYC)."]}}